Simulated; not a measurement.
{"formula": "Bi3AsTe6", "space_group": "R3m", "property": "electronic permittivity and Born charges", "method": {"name": "HSE06 perturbation theory, with the ions held, on the structure from r²SCAN+rVV10", "program": "dft", "known_error": "In our tests of HSE06 on 19 crystals without moments, the electronic permittivity was typically 2% from the measured one, and at worst 35% too low."}, "notes": ["The structure's stability wasn't tested in HSE06.", "The remaining notes are on the crystal's structure and ground state.", "Without spin–orbit coupling, the gap in r²SCAN+rVV10 of a compound of Pb, Bi or Po can be far wider than the real one, as it is in PbTe and Bi₂Te₃.", "With spin–orbit coupling a gap in r²SCAN+rVV10 is usually too narrow, so it needn't be nearer the real one than the gap without."], "caution": "Some of these results are doubtful; see the notes after them.", "values": {"electronic_permittivity": null, "refractive_index": null, "principal_refractive_indices": null, "birefringence": null, "reflectance_below_the_gap": null, "electronic_polarisability_Å3_per_formula_unit": null, "electronic_permittivity_tensor": null, "born_charges_e": null}, "structure": {"cell": {"a": 4.304, "c": 62.139}, "sites": [["Bi", "3a", 0, 0, 0], ["Bi", "3a", 0, 0, 0.1056], ["Bi", "3a", 0, 0, 0.506], ["As", "3a", 0, 0, 0.6049], ["Te", "3a", 0, 0, 0.2009], ["Te", "3a", 0, 0, 0.2998], ["Te", "3a", 0, 0, 0.4107], ["Te", "3a", 0, 0, 0.6952], ["Te", "3a", 0, 0, 0.8058], ["Te", "3a", 0, 0, 0.9148]], "relaxed_in": "r²SCAN+rVV10", "starting_structure": "a calculated one, made by putting other elements into a structure from the Materials Project or the Crystallography Open Database and relaxing it with the learned potential PET-OMat"}, "ground_state": {"method": "r²SCAN+rVV10", "program": "dft", "energy_above_hull_meV_per_atom": 21, "magnetic_order": "none"}, "notes_on_the_results": {"notes": ["The numbers that follow are only as calculated, and are too unsure to count as results. The response to a field didn't converge with the k-points of our usual mesh, and no finer one was run.", "Electronic permittivity ε∞, with the ions held: 27.81 in the plane of a and b and 17.34 along c, with a mean of 24.32. Well below the gap and above the vibrations, the mean gives a refractive index of 4.932, and the birefringence is 1.109, with the lower index for a field along c.", "Born charges in e, as means over directions, with their range over an element's sites: Bi +6.08 to +6.17, As +7.53, Te −6.21 to −3.37.", "Where the gap without exact exchange is narrow or closed, as it is here, HSE06's electronic permittivity can be far off.", "Spin–orbit coupling closes the gap in r²SCAN+rVV10, so these values, which leave it out, may be far off."]}, "run_times": {"this_property": ["HSE06 single point (10 atoms, 25 k-points): 24 s on 16 vCPUs (AMD EPYC).", "HSE06 DFPT permittivity and Born charges with their ground state (10 atoms, 25 k-points): 10 min on 32 vCPUs (AMD EPYC).", "Together these used 5.7 vCPU-hours."]}}